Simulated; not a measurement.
{"formula": "RbTl(BH4)2", "space_group": "R-3m", "property": "spin–orbit splittings at the band edges", "method": {"name": "r²SCAN with spin–orbit coupling", "program": "dft", "known_error": "In our tests on 11 semiconductors with no atom heavier than tellurium, r²SCAN's split-off energies were typically 5% under the measured ones (in Carrier and Wei, arXiv:cond-mat/0403409), while its gaps are usually too narrow, and its spin splittings have had only one test against measurement (Sakano et al., arXiv:1205.3005)."}, "notes": ["The bands, and so the gap, were made self-consistent with spin–orbit coupling, with no atom moved.", "The crystal has an inversion, which with time reversal keeps every level twofold, so no band's spins are split.", "Coordinates of k are in the reciprocal axes of the conventional cell.", "The remaining notes are on the crystal's structure and ground state.", "The gap in r²SCAN is typically 20 to 30% too narrow, by our tests.", "With spin–orbit coupling a gap in r²SCAN is usually too narrow, so it needn't be nearer the real one than the gap without."], "values": {"r²SCAN_gap_without_the_coupling_eV": 4.96, "r²SCAN_gap_with_the_coupling_eV": 4.57, "valence_top_at": "zone-boundary point k = (0, 0, 1.5)", "conduction_bottom_at": "zone-boundary point k = (0, 0, 1.5)", "valence_spin_splitting_meV": 0, "valence_spin_splitting_coefficient_α_eV_Å": 0, "conduction_spin_splitting_meV": 0, "conduction_spin_splitting_coefficient_α_eV_Å": 0}, "structure": {"cell": {"a": 4.903, "c": 23.119}, "sites": [["Rb", "3a", 0, 0, 0], ["Tl", "3b", 0, 0, 0.5], ["B", "6c", 0, 0, 0.2492], ["H", "6c", 0, 0, 0.3023], ["H", "18h", 0.136, 0.864, 0.7687]], "relaxed_in": "r²SCAN", "starting_structure": "a calculated one, made by putting other elements into a structure from the Materials Project or the Crystallography Open Database and relaxing it with the learned potential PET-OMat"}, "ground_state": {"method": "r²SCAN", "program": "dft", "energy_above_hull_meV_per_atom": 6, "magnetic_order": "none"}, "notes_on_the_results": {"notes": ["Without the coupling, neither edge is a threefold level that lies clear of the other bands, so no split-off energy is given."]}, "run_times": {"this_property": ["r²SCAN+SOC single point with band energies (12 atoms, 64 k-points, with a search for the band edges over many further k-points): 5 s on 16 vCPUs (Intel Xeon)."]}}